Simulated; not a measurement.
{"formula": "AgPu2O8", "space_group": "C2/m", "property": "refractive index and optical absorption", "method": {"name": "r²SCAN by independent particles, moved to HSE06's gap, without excitons, local fields, phonons or spin–orbit coupling", "program": "dft", "known_error": "We have no test on magnets, and in our tests on 54 other crystals with direct gaps over 1.2 eV, it missed the refractive index measured below the gap by 3% on average."}, "notes": ["Spin–orbit coupling, which is left out, splits a partly filled f shell, and may change the gap and this spectrum markedly.", "The onsets share the error of HSE06's gap. We have no test on such magnets, and in our tests on four magnetic dioxides of actinides HSE06 missed the measured gap by 0.3 eV on average.", "The remaining notes are on the crystal's structure and ground state.", "A partly filled 5f shell has several states in r²SCAN, and a calculation can end in one that is up to 0.1 eV per atom above the lowest, with another gap and another ranking of the magnetic orders.", "r²SCAN puts the filled 5f levels of plutonium too high and the empty ones too low, so the real gap may be much wider than r²SCAN's, as it was by 1.5 to 2 eV in our tests of three dioxides.", "r²SCAN can choose the wrong magnetic order, or give one to a crystal that really has none."], "caution": "Some of these results are doubtful; see the notes after them.", "values": {"refractive_index_at_long_wavelengths": 2.56, "electronic_permittivity": 6.57, "refractive_index_at_589_nm": 2.6, "refractive_index_at_589_nm_by_polarisation": {"at 57° from c": 1.68, "along b": 3.04, "at 13° from a": 2.97}, "birefringence_at_long_wavelengths": 0.636, "birefringence_at_589_nm": 1.367, "abbe_number": null, "onset_of_direct_absorption_at_1_per_μm_eV": 1.76, "onset_above_band_gap_eV": 0.27, "onset_of_direct_absorption_at_10_per_μm_eV": 1.95, "direct_absorption_at_589_nm_per_μm": 16, "efficiency_of_an_ideal_solar_cell_0.5_μm_thick_by_direct_absorption_percent": 22.5}, "structure": {"cell": {"a": 9.399, "b": 6.869, "c": 6.977, "beta": 134.27}, "sites": [["Ag", "2a", 0, 0, 0], ["Pu", "4i", 0.4956, 0, 0.2413], ["O", "4i", 0.3071, 0, 0.2903], ["O", "4i", 0.3183, 0, 0.79], ["O", "8j", 0.0076, 0.2379, 0.7624]], "relaxed_in": "r²SCAN", "starting_structure": "a calculated one from the Alexandria database"}, "ground_state": {"method": "r²SCAN", "program": "dft", "energy_above_hull_meV_per_atom": 169, "magnetic_order": "antiferromagnetic"}, "notes_on_the_results": {"notes": ["Every transition is moved up by 1.31 eV, which makes the least direct gap 1.76 eV, as in HSE06. The band gap in HSE06 is 1.49 eV, and without phonons nothing is absorbed between the two.", "The transition across r²SCAN's least direct gap is weak: its Kane energy 2|p|²/m is 0.12 eV, as a mean over polarisations. No transition at that point up to 3.0 eV higher has a mean Kane energy of 1 eV.", "Some polarisation reaches 1 per μm at 1.76 eV, and at 1.95 eV all of them do, a spread of 0.20 eV. The first polarisation lies along b and the last at 15° from c, 90° apart.", "Up to 9 eV, the mean ε₂, smoothed by 0.1 eV, has 7 peaks, of which the lowest in energy and the most prominent are 4.5 at 2.1 eV, 4.8 at 2.8 eV, 5.4 at 4.1 eV and 5.2 at 7.7 eV.", "Light of 589 nm lies above the direct gap, so the index there is the real part of a complex one, which we haven't tested and which can change fast with the wavelength. The mean index doesn't rise from 656 nm to 486, where it is 3.29 and 2.76, so it has no Abbe number.", "Sunlight (AM1.5G) offers 29.5 mA/cm² above the band gap of 1.49 eV, of which a film 500 nm thick on a mirror, with no reflection at its front, absorbs 20.7 by direct transitions. With only the radiative loss of a perfect absorber with that gap, a film's efficiency would be 22.5%. That is as uncertain as the absorption near the edge.", "The shift exceeds the gap that it corrects, so the strength of the absorption near the edge is uncertain. Where that absorption is strong, the index is uncertain too, even at long wavelengths. In a magnet one shift for all transitions is crude, and those within an ion's own shell, which colour many such crystals, are missing. With Pu, spin–orbit coupling could lower the edge by anything from almost nothing to about 1.2 eV, and no value from this spectrum is corrected for that. If p, d or f levels of Pu form a band edge, spin–orbit coupling mixes them, which can brighten a weak or forbidden transition, though not one that parity forbids, and can shrink the spread between polarisations. r²SCAN misplaces the f levels of Pu, so the transitions from or to them are unreliable.", "The remaining notes are on the crystal's structure and ground state.", "The ground state's moments on plutonium are the spins alone, without the orbital moments that spin–orbit coupling brings. The real moments on plutonium, and their order, may be quite different, or they may vanish."]}, "run_times": {"this_property": ["HSE06 single point with band energies, 2 runs (22 atoms, 30 k-points, bands at 5 k-points, spin-polarised): 11 to 15 min each on 16 vCPUs (Intel Xeon).", "PBEsol+U single point, 4 runs (22 atoms, 16 k-points, spin-polarised): 45 to 74 s each on 4 vCPUs (Intel Xeon), summing to 4.5 min.", "PBEsol+U search for the lowest filling of the orbitals (22 atoms, 16 k-points, spin-polarised, light settings): 1.8 min on 4 vCPUs (Intel Xeon).", "r²SCAN single point with independent-particle optics, 2 runs (22 atoms, 288 k-points, spin-polarised): 2.3 min (1 k-point for the optics, 74 empty bands) and 37 min (117 empty bands, k·p interpolation between the k-points) on 16 vCPUs (Intel Xeon).", "Together these used 18 vCPU-hours."]}}